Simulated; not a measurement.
{"formula": "Eu(H2SO4)2(HSO4)2", "space_group": "P-1", "property": "magnetic ground state among collinear orders", "method": {"name": "r²SCAN+rVV10", "program": "dft", "known_error": "On compounds whose moments are Eu's in our tests, it told rightly whether a magnet has a net moment or is an antiferromagnet in 40 of 65, gave a net moment to 25 of the 51 antiferromagnets, and gave moments to all 6 that have no magnetic order. Its competing phases and elements may have used any of our builds. Put on one zero, their energies agreed within 0.13 meV per atom in nine of ten, but about one magnetic run in fifty ended in another state."}, "notes": ["The moments are spins alone, and a site's is that within a sphere whose radius is about 0.4 of its atom's shortest bond.", "r²SCAN can make the volume of a compound of divalent Eu 5% too small.", "Going by its formulas, the lowest mixture of competing phases holds more trivalent Eu than the crystal does. r²SCAN binds that ion too weakly, and so puts the crystal too low against that mixture, by up to about 20 meV per atom.", "r²SCAN puts europium's filled 4f states too high, so the real gap may be much wider than r²SCAN's."], "caution": "Some of these results are doubtful; see the notes after them.", "structure": {"cell": {"a": 4.771, "b": 8.18, "c": 8.553, "alpha": 89.73, "beta": 72.94, "gamma": 77.9}, "sites": [["Eu", "1a", 0, 0, 0], ["H", "2i", 0.2653, 0.0396, 0.4132], ["H", "2i", 0.3114, 0.4661, 0.6444], ["H", "2i", 0.3197, 0.5382, 0.1974], ["S", "2i", 0.0797, 0.3406, 0.2616], ["S", "2i", 0.5166, 0.8232, 0.2624], ["O", "2i", 0.0555, 0.7442, 0.8344], ["O", "2i", 0.1638, 0.5479, 0.6001], ["O", "2i", 0.2341, 0.4605, 0.1431], ["O", "2i", 0.2849, 0.2392, 0.3355], ["O", "2i", 0.1839, 0.1598, 0.7421], ["O", "2i", 0.2872, 0.9169, 0.422], ["O", "2i", 0.4357, 0.8957, 0.121], ["O", "2i", 0.4803, 0.6494, 0.2809]], "relaxed_in": "r²SCAN+rVV10", "starting_structure": "a guess, made by putting other elements into another crystal's structure, and relaxing or resizing it with learned potentials"}, "values": {"magnetic_order": "ferromagnetic", "kind_of_order_is_decided_in_this_method": false, "net_moment_μB_per_formula_unit": 7.0, "magnetisation_T": 0.26, "site_moments_μB": {"Eu": 6.77}, "list_of_orders": [{"order": "parallel spins", "energy_meV_per_magnetic_atom": 0}, {"order": "spins opposed in none of the Eu–Eu pairs at 4.77 Å, none at 8.18 Å and all at 8.48 Å", "energy_meV_per_magnetic_atom": 0.0}, {"order": "spins opposed in none of the Eu–Eu pairs at 4.77 Å, all at 8.18 Å and all at 8.48 Å", "energy_meV_per_magnetic_atom": 0.0}, {"order": "spins opposed in none of the Eu–Eu pairs at 4.77 Å, all at 8.18 Å and none at 8.48 Å", "energy_meV_per_magnetic_atom": 0.0}, {"order": "spins opposed in all of the Eu–Eu pairs at 4.77 Å, all at 8.18 Å and all at 8.48 Å", "energy_meV_per_magnetic_atom": 0.3}]}, "ground_state": {"method": "r²SCAN+rVV10", "program": "dft", "energy_above_hull_meV_per_atom": 35}, "notes_on_the_results": {"notes": ["By their coarse meshes of k-points, the list's energies can be several meV off.", "The lowest orders that were compared lie within 1 meV per magnetic atom of each other, so in this method the crystal would order only below about 10 K, if at all, unless other pairs of spins couple more strongly.", "The crystal's relaxation moved far from the starting structure.", "The magnetic order is undecided, since the lowest states are too close to rank with confidence. One of them has opposed spins and no net moment, and the values are for another.", "This is the lowest state found from 12 collinear starts. The list's distances and energies, per Eu, are from rougher runs with fewer k-points, on the structure relaxed from parallel spins. With the full k-points, and relaxed only where that promised a gain, the best other state lies within 0.1 meV per Eu of it. The gap depends on the order: in r²SCAN+rVV10 and on the same k-points, another state, with opposed spins and no net moment, has a gap that is 0.05 eV wider. The list leaves out further states, from +0.3 up."]}}